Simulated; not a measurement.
{"formula": "CaGd4O7", "space_group": "P-1", "property": "Mössbauer parameters", "of": {"nucleus": "155Gd"}, "method": {"name": "r²SCAN", "program": "dft", "known_error": "In our tests its isomer shifts missed 17 measured ones by 0.02 mm/s on average, of a range of 0.7."}, "notes": ["The parameters are for atoms at rest. Velocities are for the γ ray of 86.5 keV. The coupling is eQVzz, for the ground level's tabulated quadrupole moment Q of +1270 mb (Stone, IAEA, INDC(NDS)-0833, 2021). A site's number counts its element's sites in the structure's order.", "The isomer shift is against a source in SmPd₃, from the density at the nucleus by a straight line that is fitted to the measured shifts of 17 sites. Thirteen of those sites are in closely related silicides, and none is in an oxide. In our tests on three metals, Vzz was 0.4 to 1.6 times the measured one.", "Spin–orbit coupling is left out, which can move the gradients at and beside Gd. In our tests it moved some heavy elements' by next to nothing, and Bi's in Bi₂Se₃ by over half.", "The gradients are those of the magnetic state, whose order, uneven filling of the orbitals or slight distortion can give a site a gradient or an asymmetry that the structure's symmetry forbids.", "Where the asymmetry is near 1, the signs and Vzz's axis say little.", "The remaining notes are on the crystal's structure and ground state.", "The gap in r²SCAN is typically 20 to 30% too narrow, by our tests.", "r²SCAN can choose the wrong magnetic order, or give one to a crystal that really has none."], "caution": "The crystal's structure or ground state is in some doubt; see the notes after the results.", "values": {"sites": {"Gd1": {"isomer_shift_mm_per_s": 0.52, "quadrupole_coupling_mm_per_s": -3.7, "Vzz_1e21_V_per_m2": -8.41, "asymmetry": 0.39, "Vzz_axis": "towards a neighbouring O"}, "Gd2": {"isomer_shift_mm_per_s": 0.51, "quadrupole_coupling_mm_per_s": 4.09, "Vzz_1e21_V_per_m2": 9.29, "asymmetry": 0.7, "Vzz_axis": "along b"}, "Gd3": {"isomer_shift_mm_per_s": 0.49, "quadrupole_coupling_mm_per_s": 10.77, "Vzz_1e21_V_per_m2": 24.5, "asymmetry": 0.88, "Vzz_axis": "at 68° to its shortest bond (to O)"}, "Gd4": {"isomer_shift_mm_per_s": 0.39, "quadrupole_coupling_mm_per_s": 4.6, "Vzz_1e21_V_per_m2": 10.5, "asymmetry": 0.69, "Vzz_axis": "at 35° to its shortest bond (to O)"}, "Gd5": {"isomer_shift_mm_per_s": 0.5, "quadrupole_coupling_mm_per_s": 10.58, "Vzz_1e21_V_per_m2": 24.0, "asymmetry": 0.85, "Vzz_axis": "at 84° to its shortest bond (to O)"}, "Gd6": {"isomer_shift_mm_per_s": 0.49, "quadrupole_coupling_mm_per_s": 9.11, "Vzz_1e21_V_per_m2": 20.7, "asymmetry": 0.19, "Vzz_axis": "at 66° to its shortest bond (to O)"}, "Gd7": {"isomer_shift_mm_per_s": 0.51, "quadrupole_coupling_mm_per_s": 6.21, "Vzz_1e21_V_per_m2": 14.1, "asymmetry": 0.52, "Vzz_axis": "at 85° to its shortest bond (to O)"}, "Gd8": {"isomer_shift_mm_per_s": 0.52, "quadrupole_coupling_mm_per_s": -2.89, "Vzz_1e21_V_per_m2": -6.57, "asymmetry": 0.59, "Vzz_axis": "towards a neighbouring O"}}, "mean_isomer_shift_mm_per_s": 0.49}, "structure": {"cell": {"a": 7.196, "b": 9.155, "c": 11.588, "alpha": 72.28, "beta": 80.93, "gamma": 89.94}, "sites": [["Ca", "2i", 0.1108, 0.3251, 0.0625], ["Ca", "2i", 0.2894, 0.068, 0.3404], ["Gd", "2i", 0.0195, 0.7168, 0.4281], ["Gd", "2i", 0.0924, 0.8681, 0.1245], ["Gd", "2i", 0.1875, 0.504, 0.7394], ["Gd", "2i", 0.2109, 0.9357, 0.6552], ["Gd", "2i", 0.3086, 0.4917, 0.2628], ["Gd", "2i", 0.3905, 0.6738, 0.9382], ["Gd", "2i", 0.4055, 0.1326, 0.8735], ["Gd", "2i", 0.4835, 0.2844, 0.571], ["O", "2i", 0.0268, 0.4744, 0.3858], ["O", "2i", 0.0496, 0.9735, 0.2837], ["O", "2i", 0.1075, 0.5863, 0.101], ["O", "2i", 0.1271, 0.1164, 0.9984], ["O", "2i", 0.1771, 0.7107, 0.8104], ["O", "2i", 0.194, 0.2641, 0.73], ["O", "2i", 0.2474, 0.8178, 0.5074], ["O", "2i", 0.2509, 0.1795, 0.4972], ["O", "2i", 0.3088, 0.7356, 0.2727], ["O", "2i", 0.3344, 0.2919, 0.1873], ["O", "2i", 0.3775, 0.8814, 0.9992], ["O", "2i", 0.4061, 0.4203, 0.9021], ["O", "2i", 0.4408, 0.0237, 0.7175], ["O", "2i", 0.4689, 0.5253, 0.6148]], "relaxed_in": "r²SCAN", "starting_structure": "a calculated one from the Materials Project"}, "ground_state": {"method": "r²SCAN", "program": "dft", "energy_above_hull_meV_per_atom": 38, "magnetic_order": "ferrimagnetic", "kind_of_order_is_decided_in_this_method": false}, "notes_on_the_results": {"notes": ["No hyperfine field is given, since in our tests at Eu and Gd its contact part was 3 to 8 times the whole measured field.", "The remaining notes are on the crystal's structure and ground state.", "The magnetic order is undecided, since the lowest states are too close to rank with confidence."]}, "run_times": {"this_property": ["r²SCAN single point with electric field gradients (48 atoms, 60 k-points, spin-polarised): 10 min on 16 vCPUs (AMD EPYC)."]}}